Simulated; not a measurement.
{"formula": "SrCrO4", "space_group": "P2_1/c", "property": "relaxed structure and ground state", "method": {"name": "vdW-DF3-opt2", "program": "VASP 6.6.1", "in_general": "The crystal is relaxed with density functional theory in VASP, a plane-wave PAW code, using vdW-DF3-opt2, a nonlocal van der Waals functional, with spin. DFT starts from a learned potential's guess (PET-MAD or PET-OMat) where that lies near the starting structure, and from the starting structure too where the guess goes far. A few collinear magnetic orders are tried wherever a moment survives, and the relaxation keeps the starting symmetry unless such an order lowers it. All this is at 0 K, for perfectly ordered crystals, without zero-point energy, spin–orbit coupling or a Hubbard U. VASP gives the energies, forces and stresses, and our own optimiser moves the atoms and the cell, with the stress corrected for the finite cutoff."}, "structure": {"cell": {"a": 6.715, "b": 7.375, "c": 8.575, "beta": 126.71}, "sites": [["Sr", "4e", 0.1678, 0.158, 0.2712], ["Cr", "4e", 0.3144, 0.6654, 0.1984], ["O", "4e", 0.121, 0.6598, 0.6201], ["O", "4e", 0.2014, 0.5038, 0.2586], ["O", "4e", 0.3317, 0.6015, 0.0232], ["O", "4e", 0.4011, 0.2207, 0.1186]], "relaxed_in": "vdW-DF3-opt2", "starting_structure": "a measured one from the Crystallography Open Database", "before_relaxation": {"space_group": "P2_1/c", "cell": {"a": 6.741, "b": 7.375, "c": 8.591, "beta": 126.77}, "sites": [["Sr", "4e", 0.1699, 0.159, 0.2719], ["Cr", "4e", 0.3108, 0.6649, 0.1977], ["O", "4e", 0.1177, 0.6627, 0.6201], ["O", "4e", 0.2022, 0.5055, 0.2584], ["O", "4e", 0.3275, 0.6012, 0.0256], ["O", "4e", 0.4105, 0.2179, 0.1224]]}}, "values": {"volume_Å3_per_atom": 14.18, "density_g_per_cm3": 3.97, "formation_energy_eV_per_atom": -2.597, "band_gap_eV": 2.74, "least_direct_gap_eV": 2.77, "magnetic_order": "none"}, "measured": ["Measured at an unlisted temperature: a = 6.741 Å, b = 7.375 Å, c = 8.591 Å and β = 126.77° (Effenberger and Pertlik, Zeitschrift für Kristallographie, 1986; COD 9014695). The relaxed volume is 0.5% smaller. In the measured cell, the relaxed fractional coordinates put every atom within 0.06 Å of its measured place."], "notes_on_the_results": {"notes": ["Relaxed SrCrO₄: space group P2_1/c, 24 atoms in the primitive cell, 14.18 Å³ per atom, 3.97 g/cm³", "Neighbours: Sr has 9 O at 2.56 to 2.93 Å [1 more O at 3.26 Å]. Cr has 4 O (2 at 1.64, 1 at 1.65 and 1 at 1.66 Å) [CrO₄ tetrahedron, angles 106 to 112°]. O1 has 1 Cr at 1.66 Å and 3 Sr (1 at 2.60, 1 at 2.69 and 1 at 2.93 Å). O2 has 1 Cr at 1.65 Å and 2 Sr at 2.57 and 2.60 Å. O3 has 1 Cr at 1.64 Å and 2 Sr at 2.59 and 2.74 Å. O4 has 1 Cr at 1.64 Å and 2 Sr at 2.56 and 2.61 Å. The shortest Sr–Cr distance is 3.33 Å.", "Formation energy: −2.597 eV per atom, from fcc Sr (space group Fm-3m), antiferromagnetic bcc Cr (space group Im-3m) and O₂ molecules.", "Magnetism: no moments survive from a start with parallel spins.", "Band gap (vdW-DF3-opt2): 2.74 eV, indirect, from the zone-boundary point k = (0.5, 0, 0) to a point near k = (0.1, 0.17, 0.13). The least direct gap is 2.77 eV, at a point near k = (0.5, 0.09, 0). Here k is in the reciprocal axes of the conventional cell."]}, "run_times": {"this_calculation": ["The learned potential PET-OMat, first guess at the structure, which DFT may not use (24 atoms): 11 s on 4 vCPUs (AMD EPYC).", "VASP, vdW-DF3-opt2 single point, 2 runs (24 atoms): 2.3 min (16 k-points, spin-polarised, light settings) and 3.5 min (60 k-points) on 32 vCPUs (AMD EPYC).", "The learned potential PET-OMat, finite-difference Hessian to precondition DFT's relaxation (24 atoms): 12 s on 4 vCPUs (AMD EPYC).", "VASP, vdW-DF3-opt2 relaxation (24 atoms, 16 k-points, 4 steps): 4.0 min on 32 vCPUs (Intel Xeon).", "VASP, vdW-DF3-opt2 single point with band energies (24 atoms, 36 k-points, bands at 143 k-points): 11 min on 32 vCPUs (AMD EPYC).", "Together these used 11 vCPU-hours."]}}